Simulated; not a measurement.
{"formula": "LaPdSbH", "space_group": "P3m1", "property": "optical response and colour of a metal", "method": {"name": "r²SCAN", "program": "dft", "known_error": "In our tests on 21 metals, its reflectance near 633 nm missed the measured one by 4 percentage points in the median, but by 19 to 28 in copper, TiN and AuAl₂, and in an earlier test by 38 in VN."}, "notes": ["The spectrum is that of independent particles, without local fields or spin–orbit coupling. The free electrons' damping isn't calculated, but taken as 0.1 eV. The transitions between bands are smeared by 0.1 eV, and their lifetimes, which would smooth peaks and dips, are left out.", "A reflectance is a flat surface's at normal incidence, and the colour is that of its mirror reflection in daylight. They and ε are means over polarisations. The film is free-standing and has that mean ε, and the sunlight is AM1.5G. The sphere is far smaller than the wavelength, and a value for a range is a mean over photon energy. The dip is the lowest clear local minimum from 390 to 750 nm, and its place is only rough.", "r²SCAN misplaces the f levels of La, so the transitions from or to them are unreliable.", "The lowest plasmon is taken as the first energy at which ε₁ rises through zero with an ε₂ under 2, or under 5 if that zero is sharp. The strongest peak of energy loss can lie far higher. Over 8 eV ε₁ often grazes zero, so the plasmon can be many eV wide, and another zero could have counted. Its energy hasn't been tested against measurement."], "structure": {"cell": {"a": 4.591, "c": 4.275}, "sites": [["La", "1a", 0, 0, 0], ["Pd", "1b", "1/3", "2/3", 0.4457], ["Sb", "1c", "2/3", "1/3", 0.5209], ["H", "1b", "1/3", "2/3", 0.0391]], "relaxed_in": "r²SCAN", "starting_structure": "a calculated one from the Alexandria database"}, "values": {"unscreened_plasma_energy_of_free_electrons_eV": 3.91, "least_unscreened_plasma_energy_over_polarisations_eV": 3.06, "polarisation_of_plasmon_and_onset": "along c", "lowest_plasmon_eV": 13.21, "interband_onset_eV": null, "reflectance_percent": {"450 nm": 38, "550 nm": 35, "633 nm": 29, "650 nm": 28}, "permittivity_at_633_nm": {"ε1": 5.0, "ε2": 6.8}, "dip_in_reflectance": {"wavelength_nm": 660, "reflectance_percent": 28}, "interband_ε2": {"0.5 eV": 13, "0.75 eV": 20, "1 eV": 21, "1.25 eV": 19, "1.5 eV": 12, "2 eV": 7.0, "3 eV": 11, "5 eV": 8.7}, "colour_CIELAB": {"L*": 65, "a*": -4, "b*": -4, "C*": 6}, "sunlight_absorbed_by_an_opaque_piece_percent": 54, "daylight_through_a_10_nm_film_percent": 43, "width_of_hyperbolic_range_eV": 0.0, "absorption_of_a_small_sphere_in_water_um2_per_um3": {"400 to 700 nm": 15, "700 to 1350 nm": 11}, "mean_interband_ε2_from_800_to_2500_nm": 18}, "ground_state": {"method": "r²SCAN", "program": "dft", "energy_above_hull_meV_per_atom": 0, "magnetic_order": "none"}, "notes_on_the_results": {"notes": ["The free electrons' plasma energy is 3.91 eV (3.1 across c and 5.2 along c). The plasmon is given for light polarised along c, where the crystal conducts best. That polarisation's ε₁ first rises through zero at 1.76 eV, but with an ε₂ of 4.7 that is too damped to count as a plasmon. With such a loss a zero counts only if its width is under a fifth of its energy, and this one's width is 0.36 eV. The lowest zero that is sharp, or has little loss, is the plasmon at 13.21 eV.", "Up to 8 eV, the mean ε₂ of the transitions between bands has local peaks of 24 at 1.1 eV, 11 at 2.8 eV and 6.6 at 7.5 eV. For light polarised along c, the ε₂ of the transitions between bands is already over 1 at 0.3 eV, the lowest energy that is looked at, so no onset is given. A clear window, in which it stays under 1 just above the plasmon, is looked for only where the plasmon lies under 5 eV.", "At 633 nm, depending on the polarisation, it reflects 30% across c and 27% along c, a contrast of 3 points.", "Between 0.5 and 5 eV, a small sphere of it in water absorbs with its most prominent peak at 1.68 eV, where its cross-section for each volume is 24 μm² per μm³ and ε is −2.0 + 4.9i for the polarisation that absorbs most. By 5 eV that cross-section has risen further, to 51. The sphere's plasmon needs ε₁ near −3.5 and a small ε₂.", "From 5.66 eV to 6.56 eV, ε₁ is negative for one polarisation and positive for another, and that is the widest of several such stretches. But to count as hyperbolic it has to be larger in size than ε₂ in both, and no such range is 0.05 eV wide. Within that stretch it comes nearest at 6.00 eV, where ε is −1.7 + 5.8i across c and 1.1 + 5.6i along c."]}, "run_times": {"this_property": ["r²SCAN single point with independent-particle optics (4 atoms, 900 k-points, 450-point k-mesh for the optics, 64 bands, k·p interpolation between the k-points): 50 s on 4 vCPUs (Intel Xeon)."]}}